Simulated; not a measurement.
{"property": "how strain changes a hop's barrier", "host": "θ-Al2O3", "formula": "Al2O3", "defect": "Cl on a site of O paired with a vacancy of O", "symbol": "Cl_O–v_O", "method": "Plane-wave PAW DFT, in a supercell of 190 sites with one k-point away from Γ, Gaussian smearing of 0.01 eV and no symmetry, at 0 K and without vibrations, dispersion or spin–orbit coupling. The starts are the lowest form and the highest saddle of the lowest path for long-range travel that a search with elastic bands had found in r²SCAN, without strain and with an older build. That path keeps the vacancy within 4.3 Å of the guest. r²SCAN relaxed the atoms to 0.005 eV/Å without strain, and to 0.01 at each strain of the series. The saddle, to twice those forces, came from a minimum-mode search that tested its curvature and order once but not its ends, and was mostly followed by relaxations across that mode and our own Newton steps along it. HSE06 and PBEsol each moved the atoms again, without strain. Each method has its own lattice and elastic constants, and its cutoff's middle is 570 eV in r²SCAN, 510 eV in HSE06 and 510 eV in PBEsol. Each relaxed cell was searched for lower electronic states. A strained one starts from the unstrained structure and magnetic order, so another form may come lower under strain. Dipoles come from the stress less the perfect supercell's, averaged over the defect's own symmetry. Charged formation energies have Kumagai and Oba's correction, with r²SCAN's static permittivity and its slope in the strain. Their dipoles take the band edge's own slope, in place of the program's estimated offset. A barrier is a plain difference of energies.", "known_error": "This kind missed its check against measurements. The main methods missed five measured migration volumes, all small, by 93% of their mean size on average. Only one was in a host with a gap, germanium, where r²SCAN has the right sign but over twice the size. No saddle's anisotropy was checked. A migration volume can depend on the supercell's size, mostly in oxides and Ge. In r²SCAN a larger supercell changed 13 of 77 migration volumes by over 10% and 0.5 Å³, with a median of 19% among those. Ten of them were among the 32 in oxides, and two among the five in Ge.", "definitions": "Strain and stress are positive in tension. The conventional cell's a lies along x and its b in the plane of x and y, and tensors are listed as xx, yy, zz, yz, xz and xy. The elastic dipole is minus the formation energy's slope in the strain, with the atoms' chemical potentials fixed. The relaxation volume is that energy's slope in the pressure, where 1 Å³ is 6.24 meV/GPa. It's the crystal's change of volume at a fixed number of sites. An atom's listed neighbours are only its nearest, and may leave out bonds that are over about a tenth longer. So these volumes and the series leave out the new site that a vacancy's atom may take elsewhere, which its formation volume and enthalpy would include. A charged defect's values depend on where its electrons go, and have the Fermi level tied to the valence band's top unless they name the conduction band. Where a strain splits either edge, dipoles and slopes take its mean. The barrier is the saddle's energy over the lowest form's, which needn't lie beside it, and leaves out the defect's formation. The migration dipole is the saddle's less the mean over the lowest form's orientations, and a positive migration volume means that pressure raises the barrier. Under biaxial strain the crystal is a film on the named plane with a free face, and under uniaxial stress a bar along the named direction with free sides, both by linear elasticity.", "notes": ["This charge needn't be the stable one at a given Fermi level.", "Without strain, one such path runs only along one line, or any equivalent one, and the search found none as low that spreads further."], "host_crystal": {"space_group": "C2/m", "a_b_c_Å": {"r²SCAN": [11.809, 2.91, 5.621], "HSE06": [11.802, 2.908, 5.615], "PBEsol": [11.814, 2.919, 5.635]}, "β_in_r²SCAN_degrees": 104.1, "volume_per_atom_Å3": {"r²SCAN": 9.37, "HSE06": 9.35, "PBEsol": 9.42}, "bulk_modulus_GPa": {"r²SCAN": 203, "HSE06": 203, "PBEsol": 190}, "elastic_constants_in_r²SCAN_GPa": {"C11": 298, "C12": 123, "C13": 147, "C15": -30, "C22": 428, "C23": 71, "C25": 16, "C33": 444, "C35": 17, "C44": 83, "C46": 23, "C55": 113, "C66": 133}, "band_gap_eV": {"r²SCAN": 5.57, "HSE06": 6.6, "PBEsol": 4.55}, "gap_under_pressure_meV_per_GPa": {"r²SCAN": 44.9, "HSE06": 45.4, "PBEsol": 44.9}}, "lowest_form": {"charge": 3, "net_spin_μB": 0, "structure_in_r²SCAN": {"point_group_within_0.1_Å": "1", "in_words": "One Cl has 3 Al at 2.22 to 2.46 Å, and lies 0.57 Å from a site of O, which in the perfect crystal has 3 neighbours at a mean 1.83 Å. One Al lies between the sites, with 3 O at 1.74 to 1.77 Å and 1 Al at 2.52 Å. A site of Al, which in the perfect crystal has 4 neighbours at a mean 1.76 Å, is empty, with 2 O at 1.72 to 1.74 Å and 1 O at 1.93 Å from its middle. A site of O, which in the perfect crystal has 3 neighbours at a mean 1.83 Å, is empty, with 2 Al at 2.13 to 2.21 Å from its middle. The host's other largest moves are Al by 0.52 Å and Al by 0.34 Å.", "nearest_atoms_Å": ["Al 1.00 0.34 1.46", "Cl -1.75 -0.99 -0.43", "O 1.52 -1.09 0.60", "O 1.53 1.76 0.59", "O -0.74 0.37 1.75", "Al 0.54 1.96 -2.69", "Al 0.58 -1.34 -2.75", "Al -2.79 -1.11 -2.38", "Al -2.59 0.51 1.12", "Al -2.57 -2.71 1.11", "Al 2.08 0.33 3.74"]}, "Bader_charges_and_volumes_in_r²SCAN": "Cl -0.89 e and 21.7 Å³; Al +2.59 e and 3.3 Å³; the perfect host's Al +2.59 e and 3.3 Å³; the perfect host's O -1.73 e and 13.4 Å³", "elastic_dipole_eV": {"r²SCAN": [6.4, 12.2, 29.7, 1.3, 0.3, -2.1], "HSE06": [6.7, 12.0, 29.7, 1.2, 0.6, -1.9], "PBEsol": [5.3, 10.9, 27.8, 1.2, 0.2, -1.8]}, "relaxation_volume_Å3": {"r²SCAN": 11.3, "HSE06": 11.3, "PBEsol": 10.6}, "relaxation_volume_with_the_Fermi_level_at_the_conduction_band_Å3": {"r²SCAN": 32.9, "HSE06": 33.2, "PBEsol": 32.1}}, "saddle": {"charge": 3, "net_spin_μB": 0, "structure_in_r²SCAN": {"point_group_within_0.1_Å": "1", "in_words": "One Cl has 3 Al at 2.23 to 2.37 Å and 1 O at 2.62 Å, and lies 0.33 Å from a site of O, which in the perfect crystal has 3 neighbours at a mean 1.83 Å. One O lies between the sites, with 2 Al at 1.83 to 1.86 Å. A site of O, which in the perfect crystal has 3 neighbours at a mean 1.83 Å, is empty, with 1 Al at 1.72 Å and 2 Al at 2.18 to 2.22 Å from its middle. A site of O, which in the perfect crystal has 3 neighbours at a mean 1.83 Å, is empty, with 1 Al at 1.79 Å and 2 Al at 2.16 to 2.20 Å from its middle. The host's other largest moves are Al by 0.53 Å, Al by 0.46 Å, Al by 0.36 Å and Al by 0.33 Å.", "nearest_atoms_Å": ["O 0.22 0.70 -0.05", "Cl -0.68 -1.73 0.32", "Al -1.08 1.14 -1.25", "Al 1.52 -0.04 1.05", "Al 1.79 1.45 -2.05", "Al -1.34 2.91 1.81", "Al 1.83 -1.87 -2.11", "Al -1.42 -0.26 2.03", "Al -1.54 -1.70 -1.75", "Al -1.34 -3.35 1.77"]}, "Bader_charges_and_volumes_in_r²SCAN": "Cl -0.91 e and 19.2 Å³; O -1.68 e and 16.4 Å³", "elastic_dipole_eV": {"r²SCAN": [-2.6, 24.8, 35.6, -0.1, -6.1, 7.0], "HSE06": [-2.3, 24.7, 35.8, 0.0, -5.9, 6.9], "PBEsol": [-3.0, 22.7, 32.6, -0.3, -5.3, 6.3]}, "relaxation_volume_Å3": {"r²SCAN": 12.4, "HSE06": 12.4, "PBEsol": 11.2}, "relaxation_volume_with_the_Fermi_level_at_the_conduction_band_Å3": {"r²SCAN": 34.0, "HSE06": 34.3, "PBEsol": 32.7}}, "hop": {"largest_moves_between_its_ends": "O by (-2.4, 1.5, 1.3) Å, Al by (0.5, -0.1, 1.2) Å and Al by (0.4, 0.0, 1.1) Å", "barrier_eV": {"r²SCAN": 2.37, "HSE06": 2.41, "PBEsol": 2.24}, "migration_dipole_eV": {"r²SCAN": [-9.1, 12.5, 5.8, -0.1, -6.4, 7.0], "HSE06": [-9.1, 12.7, 6.0, 0.0, -6.5, 6.9], "PBEsol": [-8.4, 11.7, 4.8, -0.3, -5.5, 6.3]}, "migration_volume_Å3": {"r²SCAN": 1.0, "HSE06": 1.0, "PBEsol": 0.5}, "slopes_of_the_barrier": {"meV_per_%_of_biaxial_strain": {"(0 0 1)": {"r²SCAN": 8, "HSE06": 7, "PBEsol": 7}}, "meV_per_%_of_strain_under_uniaxial_stress": {"[1 0 0]": {"r²SCAN": 162, "HSE06": 163, "PBEsol": 148}}}, "classical_rates_with_an_assumed_prefactor_of_1e13_per_s": {"at_400_°C": {"log10_of_hops_per_s": {"r²SCAN": -4.7, "HSE06": -5.1, "PBEsol": -3.7}, "factor_at_1_GPa_of_pressure": {"r²SCAN": 0.89, "HSE06": 0.89, "PBEsol": 0.95}, "range_of_the_methods_in_decades": 1.3}}}, "agreement_of_the_methods": "Each of the defect's volumes and slopes has 3 methods. Of the 6 that aren't close to zero, they agree on every sign, and their range is a median 8% of the largest size.", "series_in_r²SCAN": {"hydrostatic_pressure": {"volume_change_%": [-1.5, 0.0, 1.5], "pressure_GPa": [3.14, 0.0, -2.97], "lowest_form": {"mean_distance_from_Cl_to_its_3_nearest_Al_Å": [2.323, 2.331, 2.339], "mean_distance_from_an_empty_site_of_O_to_its_neighbours_less_any_that_has_left_its_site_Å": [2.156, 2.17, 2.185]}, "saddle": {"mean_distance_from_Cl_to_its_3_nearest_Al_Å": [2.287, 2.295, 2.304], "mean_distance_from_an_empty_site_of_O_to_its_neighbours_less_any_that_has_left_its_site_Å": [2.029, 2.044, 2.058]}, "barrier_eV": [2.385, 2.366, 2.346]}, "biaxial_strain_on_(0 0 1)": {"strain_%": [-2.0, -1.0, 0.0, 1.0, 2.0], "stress_GPa": [-8.51, -4.3, 0.0, 4.27, 8.45], "volume_change_per_unit_strain": 1.5, "lowest_form": {"mean_distance_from_Cl_to_its_3_nearest_Al_Å": [2.332, 2.331, 2.331, 2.331, 2.332], "mean_distance_from_an_empty_site_of_O_to_its_neighbours_less_any_that_has_left_its_site_Å": [2.146, 2.159, 2.17, 2.182, 2.193]}, "saddle": {"mean_distance_from_Cl_to_its_3_nearest_Al_Å": [2.297, 2.296, 2.295, 2.295, 2.295], "mean_distance_from_an_empty_site_of_O_to_its_neighbours_less_any_that_has_left_its_site_Å": [2.037, 2.041, 2.044, 2.047, 2.05]}, "barrier_eV": [2.387, 2.366, 2.366, 2.379, 2.397]}, "uniaxial_stress_along_[1 0 0]": {"strain_%": [-1.0, 0.0, 1.0], "stress_GPa": [-2.09, 0.0, 2.14], "volume_change_per_unit_strain": 0.45, "lowest_form": {"mean_distance_from_Cl_to_its_3_nearest_Al_Å": [2.334, 2.331, 2.327], "mean_distance_from_an_empty_site_of_O_to_its_neighbours_less_any_that_has_left_its_site_Å": [2.176, 2.17, 2.165]}, "saddle": {"mean_distance_from_Cl_to_its_3_nearest_Al_Å": [2.299, 2.295, 2.291], "mean_distance_from_an_empty_site_of_O_to_its_neighbours_less_any_that_has_left_its_site_Å": [2.051, 2.044, 2.037]}, "barrier_eV": [2.207, 2.366, 2.531]}}, "run_times": ["r²SCAN relaxation and search for lower states of the perfect supercell, in the DFT code (190 atoms): 121 s on 8 vCPUs (AMD EPYC).", "r²SCAN relaxation and search for lower states, in the DFT code (189 atoms): 115 s on 8 vCPUs (AMD EPYC).", "r²SCAN relaxations and searches for lower states under strain of the perfect supercell, in the DFT code, 3 runs (190 atoms): 175 to 450 s each on 8 vCPUs (AMD EPYC).", "r²SCAN relaxations and searches for lower states under strain, in the DFT code (189 atoms): 1,205 s on 8 vCPUs (AMD EPYC).", "r²SCAN saddle search and search for lower states, in the DFT code (189 atoms): 1,360 s on 8 vCPUs (Intel Xeon).", "r²SCAN saddle searches and searches for lower states under strain, in the DFT code (189 atoms): 874 s on 8 vCPUs (AMD EPYC).", "HSE06 relaxation and search for lower states of the perfect supercell, in the DFT code (190 atoms): 25 s on one H200.", "HSE06 relaxation and search for lower states, in the DFT code (189 atoms): 29 s on one H200.", "HSE06 saddle search and search for lower states, in the DFT code (189 atoms): 31 s on one H200.", "PBEsol relaxation and search for lower states of the perfect supercell, in the DFT code (190 atoms): 55 s on 8 vCPUs (AMD EPYC).", "PBEsol relaxation and search for lower states, in the DFT code (189 atoms): 208 s on 8 vCPUs (Intel Xeon).", "PBEsol saddle search and search for lower states, in the DFT code (189 atoms): 255 s on 8 vCPUs (Intel Xeon)."]}